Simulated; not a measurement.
{"formula": "CuV2O6", "space_group": "P-1", "property": "electric field gradients and quadrupole couplings", "method": {"name": "r²SCAN", "program": "dft", "known_error": "In our tests on 74 crystals, none a known magnet or with a U, 83 quadrupole couplings lay typically 10% from the measured ones, but small ones can be far off, and in four salts with nearly degenerate d orbitals Fe's Mössbauer splittings were mostly 1.6 to 3 times too large."}, "notes": ["The gradients are for atoms at rest. Vzz is the tensor's principal value of largest size. A coupling is the size of eQVzz/h, for the isotope's tabulated quadrupole moment Q (Stone, IAEA, INDC(NDS)-0833, 2021). A site's number counts its element's sites in the structure's order.", "The gradients are those of the magnetic state, whose order, uneven filling of the orbitals or slight distortion can give a site a gradient or an asymmetry that the structure's symmetry forbids. Where it makes a site's atoms differ, the largest is given. An NQR line leaves out the hyperfine field of that order, which would split it.", "The remaining notes are on the crystal's structure and ground state.", "r²SCAN can choose the wrong magnetic order, or give one to a crystal that really has none."], "caution": "Some of these results are doubtful; see the notes after them.", "values": {"sites": {"Cu": {"Vzz_1e21_V_per_m2": -11.6, "asymmetry": 0.15, "Vzz_axis": "at 88° to its shortest bond (to O)", "isotope": "63Cu", "quadrupole_coupling_size_MHz": 61.5, "highest_NQR_line_MHz": 30.9}, "V": {"Vzz_1e21_V_per_m2": -2.07, "asymmetry": 0.6, "isotope": "51V", "quadrupole_coupling_size_MHz": 2.6, "highest_NQR_line_MHz": 0.537}, "O1": {"Vzz_1e21_V_per_m2": -3.81, "asymmetry": 0.83, "isotope": "17O", "quadrupole_coupling_size_MHz": 2.36, "highest_NQR_line_MHz": 0.641}, "O2": {"Vzz_1e21_V_per_m2": -4.72, "asymmetry": 0.88, "isotope": "17O", "quadrupole_coupling_size_MHz": 2.92, "highest_NQR_line_MHz": 0.788}, "O3": {"Vzz_1e21_V_per_m2": -4.62, "asymmetry": 0.91, "isotope": "17O", "quadrupole_coupling_size_MHz": 2.86, "highest_NQR_line_MHz": 0.768}}}, "structure": {"cell": {"a": 3.592, "b": 4.904, "c": 6.681, "alpha": 77.6, "beta": 86.51, "gamma": 73.87}, "sites": [["Cu", "1a", 0, 0, 0], ["V", "2i", 0.2122, 0.548, 0.681], ["O", "2i", 0.081, 0.8651, 0.752], ["O", "2i", 0.2856, 0.2825, 0.8877], ["O", "2i", 0.2733, 0.4688, 0.3986]], "relaxed_in": "r²SCAN", "starting_structure": "a calculated one from the Materials Project"}, "ground_state": {"method": "r²SCAN", "program": "dft", "energy_above_hull_meV_per_atom": 0, "magnetic_order": "ferromagnetic", "kind_of_order_is_decided_in_this_method": false}, "notes_on_the_results": {"notes": ["By Löwdin's projections, Cu's d orbitals hold 9.21 electrons, and dxy + dx²−y² − (dxz + dyz)/2 − dz² is −0.62, with z along the axis of Vzz. These counts move charge from anions to cations, so they compare only between sites with like neighbours, and to about 0.03 electron. A positive imbalance makes Vzz more positive, but uneven p orbitals, which aren't counted, often outweigh it.", "Where the asymmetry is near 1, Vzz's sign and axis say little.", "The remaining notes are on the crystal's structure and ground state.", "The magnetic order is undecided, since the lowest states are too close to rank with confidence.", "The gap depends on the order: in r²SCAN and on the same k-points, another state, with opposed spins and no net moment, has a gap that is 0.07 eV wider.", "Without a U, the gap in r²SCAN of a compound with moments on an open d shell can be several times too narrow."]}, "run_times": {"this_property": ["r²SCAN single point with electric field gradients (9 atoms, 378 k-points, spin-polarised): 19 s on 16 vCPUs (AMD EPYC).", "r²SCAN single point (9 atoms, 378 k-points, spin-polarised): 34 s on 16 vCPUs (AMD EPYC).", "Together these used 14 vCPU-minutes."]}}